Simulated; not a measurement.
{"formula": "Rb2CeTbSe4", "space_group": "P2/m", "property": "relaxed structure and formation energy", "method": {"name": "r²SCAN+rVV10", "program": "our DFT code"}, "notes": ["A learned potential took the relaxation's first steps, and DFT finished it. No distortion of lower symmetry was looked for, except any that an order of spins or orbitals brings, so the crystal may be unstable against one.", "The hull is built from a list of measured and predicted phases of these elements, in the same method. Most of those were relaxed by a learned potential and then loosely by DFT, which in a few left the potential's cell as it was.", "A label such as Rb1 counts that element's sites, in the structure's order.", "The formation energy is relative to bcc Rb, fcc Ce, hcp Tb (taken without spin, though weak 5d moments would lower that metal by about 20 meV per atom in r²SCAN with 4f frozen) and trigonal Se.", "Our list of phases has no other structure of this formula, so none was compared.", "Tb is calculated as trivalent, with its 4f electrons held in the core, so their moment and levels are left out. Its PAW file is pslibrary's, regenerated with an added f projector that was set by agreement with VASP.", "Holding 4f in the core leaves false steps in formation energy from one lanthanide to the next. The energy above the hull mostly cancels these steps. r²SCAN leaves the 4f electron of trivalent Ce at the Fermi level, which can make an insulator a metal. A partly filled 4f shell has several states in r²SCAN, and a calculation can end in one that is up to 0.1 eV per atom above the lowest. A frozen 4f shell overstates the lanthanides' contraction. In our r²SCAN tests against measured cells, insulators' volumes were typically 2% too large with Pr or Nd and 1 to 2% too small with Dy to Tm, against 0.5% too large with Y, La or Lu.", "r²SCAN+rVV10 can choose the wrong magnetic order, or give one to a crystal that really has none.", "The moment on Ce is the spin alone, without the orbital moment, which opposes the spin and is usually larger."], "caution": "Some of these results are doubtful; see the notes after them.", "values": {"formation_energy_eV_per_atom": -2.025, "energy_above_hull_meV_per_atom": 5, "band_gap_eV": 0.86, "gap_is_direct": true, "least_direct_gap_eV": 0.86, "density_g_per_cm3": 5.16, "volume_Å3_per_atom": 31.59, "magnetic_order_without_the_4f_moments_of_Tb": "ferromagnetic", "kind_of_order_is_decided_in_this_method": false, "net_moment_without_the_4f_moments_of_Tb_μB_per_formula_unit": 1.0, "dimensions_of_bonding": 3, "is_polar": false, "nearest_neighbours_Å": {"Tb–Se": 2.9, "Ce–Se": 2.98, "Rb–Se": 3.39}, "neighbours": {"Rb1": "6 Se at 3.46 Å [RbSe₆ octahedron, angles 77 to 103°]", "Rb2": "6 Se (2 at 3.39 and 4 at 3.40 Å) [RbSe₆ octahedron, angles 76 to 104°]", "Ce": "6 Se (4 at 2.98 and 2 at 2.99 Å) [CeSe₆ octahedron, angles 85 to 95°]", "Tb": "6 Se (2 at 2.90 and 4 at 2.91 Å) [TbSe₆ octahedron, angles 85 to 95°]", "Se1": "1 Tb at 2.90 Å, 2 Ce at 2.98 Å and 3 Rb (2 at 3.40 and 1 at 3.46 Å)", "Se2": "2 Tb at 2.91 Å, 1 Ce at 2.99 Å and 3 Rb (1 at 3.39 and 2 at 3.46 Å)"}, "lowest_mixture_of_other_formulas": [{"formula": "RbCeSe2", "space_group": "R-3m", "share_of_atoms": 0.5, "formation_energy_eV_per_atom": -2.017, "structure_is_from": "the Materials Project"}, {"formula": "RbTbSe2", "space_group": "R-3m", "share_of_atoms": 0.5, "formation_energy_eV_per_atom": -2.043, "structure_is_from": "the Materials Project"}], "energy_above_that_mixture_meV_per_atom": 5}, "structure": {"cell": {"a": 7.453, "b": 4.297, "c": 8.269, "beta": 107.41}, "sites": [["Rb", "1a", 0, 0, 0], ["Rb", "1e", 0.5, 0.5, 0], ["Ce", "1f", 0, 0.5, 0.5], ["Tb", "1g", 0.5, 0, 0.5], ["Se", "2m", 0.2422, 0, 0.7019], ["Se", "2n", 0.2749, 0.5, 0.3011]], "relaxed_in": "r²SCAN+rVV10", "before_relaxation": {"source": "a calculated one from the Alexandria database", "space_group": "P2/m", "cell": {"a": 7.516, "b": 4.34, "c": 8.372, "beta": 107.39}, "sites": [["Rb", "1a", 0, 0, 0], ["Rb", "1e", 0.5, 0.5, 0], ["Ce", "1f", 0, 0.5, 0.5], ["Tb", "1g", 0.5, 0, 0.5], ["Se", "2m", 0.2398, 0, 0.6988], ["Se", "2n", 0.2743, 0.5, 0.3033]]}}, "notes_on_the_results": {"notes": ["Another state ties with parallel spins, which are shown by convention.", "Through its 6 Se, Ce shares edges with 2 Ce and 4 Tb. Through its 6 Se, Tb shares edges with 4 Ce and 2 Tb. That count leaves out Rb.", "The magnetic order is undecided, since the lowest states are too close to rank with confidence.", "The magnetic order is in doubt, since the runs that ranked the orders may have filled the orbitals differently.", "The band gap is direct, at the zone-boundary point k = (0.5, 0.5, −0.5). Both edges of the gap belong to the majority spin. Here k is in the reciprocal axes of the conventional cell.", "Beside the open 4f shell of trivalent Ce, the gap in r²SCAN+rVV10 usually opens at the 4f levels, and one of this size was typically a third of HSE06's in our tests."], "on_the_method": {"known_error": "On compounds with a large volume per atom in our tests, it missed measured formation enthalpies by 0.06 eV per atom and volumes by 1.7% on average. Its competing phases and elements may have used any of our builds. Put on one zero, their energies agreed within 0.13 meV per atom in nine of ten, but about one magnetic run in fifty ended in another state."}}, "run_times": {"relaxation_and_ground_state": ["The learned potential PET-OMat, first guess at the structure, which DFT may not use (8 atoms): 8 s on 4 vCPUs (AMD EPYC).", "Our DFT code, r²SCAN+rVV10 single point, 6 runs (8 atoms, spin-polarised): from 54 s (48 k-points, light settings) to 4.3 min (54 k-points, light settings) on 4 vCPUs (Intel Xeon), summing to 10 min.", "Our DFT code, r²SCAN+rVV10 single point, 12 runs (spin-polarised): from 21 s (16 atoms, 3×3×3 k-mesh, light settings) to 4.2 min (16 atoms, 96 k-points) on 16 vCPUs (Intel Xeon), summing to 14 min.", "Our DFT code, r²SCAN+rVV10 relaxation, 4 runs (spin-polarised): from 1.8 min (8 atoms, 160 k-points, 4 steps) to 4.7 min (16 atoms, 45 k-points, 4 steps) on 16 vCPUs, summing to 12 min.", "Our DFT code, r²SCAN+rVV10 single point (8 atoms, 50 k-points, light settings): 12 s on 4 vCPUs (Intel Xeon).", "Our DFT code, r²SCAN+rVV10 single point with band energies, 2 runs (8 atoms, 160 k-points, spin-polarised): 39 s (bands at 168 k-points) and 46 s (bands at 35 k-points) on 16 vCPUs (Intel Xeon).", "Together these used 8.1 vCPU-hours."]}}